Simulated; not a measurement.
{"formula": "Rb8Ni3O8", "space_group": "C2/m", "property": "band gap", "method": {"name": "HSE06, without phonons or spin–orbit coupling", "program": "dft", "known_error": "In our tests on 44 magnetic insulators of 3d metals, HSE06 missed the measured gap, mostly an edge of absorption, by 0.7 eV on average, and was usually too wide."}, "notes": ["Whether the gap is direct is judged in the zone of the magnetic cell, which is twice as large as the crystal's primitive cell and folds its bands.", "Excitations within a partly filled d shell can absorb light far below this gap.", "The remaining notes are on the crystal's structure and ground state.", "r²SCAN+U can choose the wrong magnetic order, or give one to a crystal that really has none."], "structure": {"cell": {"a": 19.955, "b": 5.694, "c": 8.078, "beta": 107.04}, "sites": [["Rb", "4i", 0.1058, 0, 0.4576], ["Rb", "4i", 0.1687, 0, 0.9644], ["Rb", "4i", 0.304, 0, 0.7011], ["Rb", "4i", 0.4751, 0, 0.2595], ["Ni", "2a", 0, 0, 0], ["Ni", "4i", 0.3114, 0, 0.2922], ["O", "4i", 0.0191, 0, 0.8099], ["O", "4i", 0.2299, 0, 0.334], ["O", "4i", 0.3245, 0, 0.0887], ["O", "4i", 0.3885, 0, 0.4794]], "relaxed_in": "r²SCAN+U (U = 2.4 eV on Ni)", "starting_structure": "a calculated one from the Alexandria database"}, "values": {"band_gap_eV": 2.7, "gap_type": "indirect, but nearly direct", "least_direct_gap_eV": 2.72, "sizes_of_the_largest_moments_within_atomic_spheres_μB": {"Ni": 1.8, "O": 0.39}}, "ground_state": {"method": "r²SCAN+U", "program": "dft", "energy_above_hull_meV_per_atom": 25, "band_gap_eV": 1.52, "magnetic_order": "antiferromagnetic"}, "run_times": {"this_property": ["HSE06 single point with band energies (38 atoms, 8 k-points, bands at 4 k-points, spin-polarised): 2.2 min on 32 vCPUs (Intel Xeon)."]}}